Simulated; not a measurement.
{"formula": "HoIr2Si2", "space_group": "P4/nmm", "property": "Bader charges", "method": {"name": "r²SCAN, with Bader's analysis of the density", "program": "our DFT code", "known_error": "In our tests on ten compounds of lanthanides with 4f in the core, our DFT code's charge on the lanthanide was 0.03 to 0.08 e higher than VASP's, and no other element's differed by more."}, "notes": ["Sites are numbered by element in the order of the structure's list, and are given only where an element's atoms differ by 0.05 e or more.", "A Bader charge is not an oxidation state: in a salt it's usually smaller, and in an alloy it also counts how the atoms share the space.", "Our own script averages the atoms' charges, and gives any maximum of the density on a bond between two like atoms of a non-metal or metalloid to those atoms.", "Electrons between the atoms, as in an electride, count as an atom's unless the density has a maximum there.", "The values leave out spin–orbit coupling.", "The remaining notes are on the crystal's structure and ground state.", "A real form can lie above another if it is made at high pressure or temperature. DFT can also misrank two forms, as r²SCAN puts rutile above anatase, and hcp Co above bcc.", "Ho is calculated as trivalent, with its 4f electrons held in the core, so their moment and levels are left out. Its PAW file is pslibrary's, regenerated with an added f projector that was set by agreement with VASP.", "The ground state's values with spin–orbit coupling are our DFT code's without it, plus the changes that VASP finds in r²SCAN, since our DFT code can't add it with our PAW files that hold 4f electrons in the core."], "caution": "The crystal's structure or ground state is in some doubt; see the notes after the results.", "structure": {"origin_choice": 2, "cell": {"a": 4.093, "c": 9.807}, "sites": [["Ho", "2c", 0.25, 0.25, 0.2536], ["Ir", "2a", 0.75, 0.25, 0], ["Ir", "2c", 0.25, 0.25, 0.6296], ["Si", "2b", 0.75, 0.25, 0.5], ["Si", "2c", 0.25, 0.25, 0.8693]], "relaxed_in": "r²SCAN", "starting_structure": "a calculated one from the Materials Project"}, "values": {"mean_charges_e": {"Ho": 1.75, "Ir": -2.05, "Si": 1.18}, "charges_of_unlike_sites_e": {"Ir1": -1.53, "Ir2": -2.57, "Si1": 1.15, "Si2": 1.21}, "mean_basin_volumes_Å3": {"Ho": 15.0, "Ir": 23.5, "Si": 10.1}}, "ground_state": {"method": "r²SCAN", "program": "our DFT code", "energy_above_hull_meV_per_atom": 29, "magnetic_order_without_4f_moments": "none"}, "notes_on_the_results": {"notes": ["The remaining notes are on the crystal's structure and ground state.", "The crystal lies 29 meV per atom above another structure of this formula, one from the Materials Project in space group I4/mmm."]}, "run_times": {"this_property": ["Our DFT code, r²SCAN single point with Bader charges (10 atoms, 576 k-points): 77 s on 4 vCPUs (AMD EPYC)."]}}